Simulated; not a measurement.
{"formula": "La2Ti2O7", "space_group": "C2/m", "property": "effective masses", "method": {"name": "r²SCAN without spin–orbit coupling or phonons, as the bare bands' conductivity masses, averaged over each edge's carriers at 300 K", "program": "The DFT code and BoltzTraP2 26.3.1"}, "notes": ["A carrier's mass is the harmonic mean over directions.", "The distance to the next band is the least at one k-point, among the states within 0.1 eV of the edge.", "Coordinates of k are in the reciprocal axes of the conventional cell.", "The remaining notes are on the crystal's structure and ground state.", "In a wide-gap oxide of Ti, V, Nb, Ta, Mo or W, the gap in r²SCAN is typically 0 to 15% below the measured edge of absorption, by our tests."], "caution": "Some of these results are doubtful; see the notes after them.", "structure": {"cell": {"a": 7.484, "b": 9.592, "c": 5.157, "beta": 101.18}, "sites": [["La", "4g", 0, 0.3005, 0], ["Ti", "4i", 0.2292, 0, 0.418], ["O", "2c", 0, 0, 0.5], ["O", "4i", 0.3955, 0, 0.725], ["O", "8j", 0.2437, 0.1552, 0.2221]], "relaxed_in": "r²SCAN", "starting_structure": "a calculated one from the Alexandria database"}, "values": {"electron_mass_mₑ": 4.0, "electron_masses_by_direction_mₑ": {"at 19° from [10−1]": 2.6, "at 2° from [101]": 3.8, "along b": 10}, "electron_density_of_states_mass_mₑ": 8.7, "effective_density_of_conduction_states_at_300_K_per_cm3": 6.4e+20, "conduction_bottom_at": "near k = (0.44, 0.28, −0.04)", "distance_to_the_next_conduction_band_eV": 0.0, "hole_mass_mₑ": 2.6, "hole_masses_by_direction_mₑ": {"at 16° from a": 1.6, "at 16° from the normal to the ab plane": 3.0, "along b": 5.2}, "hole_density_of_states_mass_mₑ": 4.1, "effective_density_of_valence_states_at_300_K_per_cm3": 2.1e+20, "valence_top_at": "zone-boundary point k = (0, 1, 0.5)", "distance_to_the_next_valence_band_eV": 0.08}, "ground_state": {"method": "r²SCAN", "program": "dft", "energy_above_hull_meV_per_atom": 88, "magnetic_order": "none"}, "notes_on_the_results": {"notes": ["The conduction band comes within 0.02 eV of its bottom at the zone-boundary point k = (0.5, 0.5, 0) too.", "The remaining notes are on the crystal's structure and ground state.", "The crystal lies 88 meV per atom above another structure of this formula, a measured one (COD 1001022) in space group P2_1."], "on_the_method": {"known_error": "We have no test on bands as narrow as its electrons', whose masses depend strongly on the functional, and whose real carriers often hop as small polarons, while in our tests the holes' masses of nine semiconductors were 13% off HSE06's."}}, "run_times": {"this_property": ["r²SCAN single point with band energies, 2 runs (11 atoms, 48 k-points): 6 s (bands at 1 k-point) and 15 s (bands at 97 k-points) on 4 vCPUs (AMD EPYC).", "r²SCAN single point with band energies, 4 runs (11 atoms, 48 k-points): from 9 s (bands at 272 k-points) to 16 s (bands at 320 k-points) on 16 vCPUs (AMD EPYC), summing to 51 s.", "BoltzTraP2, band interpolation and Boltzmann transport (11 atoms, 7 bands, 625 irreducible k-points): 12 s on 4 vCPUs (AMD EPYC).", "Together these used 16 vCPU-minutes."]}}